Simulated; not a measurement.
{"formula": "KNd(SO4)2·H2O", "space_group": "P2_1/c", "property": "band gap", "method": {"name": "HSE06, without phonons or spin–orbit coupling", "program": "our DFT code"}, "notes": ["Real 4f levels can lie within the gap, and absorb light below it.", "The remaining notes are on the crystal's structure and ground state.", "Nd is calculated as trivalent, with its 4f electrons held in the core, so their moment and levels are left out. Its PAW file is pslibrary's, regenerated with an added f projector that was set by agreement with VASP."], "structure": {"cell": {"a": 10.061, "b": 8.497, "c": 10.285, "beta": 118.18}, "sites": [["K", "4e", 0.2149, 0.1845, 0.1907], ["Nd", "4e", 0.2653, 0.6602, 0.0363], ["H", "4e", 0.2734, 0.5147, 0.4254], ["H", "4e", 0.4015, 0.4937, 0.5868], ["S", "4e", 0.0467, 0.6313, 0.1771], ["S", "4e", 0.4822, 0.687, 0.8923], ["O", "4e", 0.0483, 0.746, 0.0688], ["O", "4e", 0.0668, 0.7112, 0.3122], ["O", "4e", 0.0994, 0.049, 0.3868], ["O", "4e", 0.1743, 0.5211, 0.2113], ["O", "4e", 0.3027, 0.5412, 0.5278], ["O", "4e", 0.3329, 0.6082, 0.8333], ["O", "4e", 0.4036, 0.0831, 0.6128], ["O", "4e", 0.4671, 0.6742, 0.2983], ["O", "4e", 0.4755, 0.2634, 0.9555]], "relaxed_in": "r²SCAN", "starting_structure": "a calculated one from the Materials Project"}, "values": {"band_gap_eV": 7.53, "gap_type": "direct", "valence_top_at": "Γ", "conduction_bottom_at": "Γ", "least_direct_gap_eV": 7.53}, "ground_state": {"method": "r²SCAN", "program": "our DFT code", "energy_above_hull_meV_per_atom": 2, "band_gap_eV": 6.37, "magnetic_order_without_4f_moments": "none"}, "notes_on_the_results": {"on_the_method": {"known_error": "In our tests on 19 crystals other than halides to which it gave over 6 eV, HSE06 missed the measured gap, mostly an edge of absorption, by 0.65 eV on average, and was usually too narrow."}}, "run_times": {"this_property": ["Our DFT code, HSE06 single point with band energies (60 atoms, 8 k-points, bands at 4 k-points): 7.8 min on 32 vCPUs (Intel Xeon)."]}}